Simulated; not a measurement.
{"formula": "Ca2YAg2", "space_group": "P4/mbm", "property": "plasma frequency and Fermi velocity", "method": {"name": "r²SCAN", "program": "The DFT code and BoltzTraP2 26.3.1", "known_error": "In our tests on 28 metals, its plasma frequencies missed the measured ones by 13% in the median and were mostly too high, most of all in the magnets Fe and FeSn, at 1.7 and 2.6 times the measured."}, "notes": ["BoltzTraP2 interpolated the bands from 1260 irreducible k-points. The sums over the Fermi surface are at 300 K, without spin–orbit coupling. The plasma frequency is Drude's, unscreened. All electrons are taken to have one mean free path λ, which isn't calculated. Correlations that make electrons heavier are left out."], "values": {"plasma_frequency_eV": 2.58, "rms_fermi_velocity_1e5_m_per_s": 3.67, "resistivity_times_mean_free_path_1e-16_ohm_m2": 30.0, "lowest_plasma_frequency_eV": 2.07, "highest_plasma_frequency_eV": 3.37, "resistivity_times_mean_free_path_along_best_axis_1e-16_ohm_m2": 19.3, "resistivity_times_mean_free_path_along_worst_axis_1e-16_ohm_m2": 41.6}, "structure": {"cell": {"a": 7.889, "c": 4.461}, "sites": [["Ca", "4g", 0.1678, 0.6678, 0], ["Y", "2b", 0, 0, 0.5], ["Ag", "4h", 0.3724, 0.8724, 0.5]], "relaxed_in": "r²SCAN", "starting_structure": "a calculated one from the Alexandria database"}, "ground_state": {"method": "r²SCAN", "program": "dft", "energy_above_hull_meV_per_atom": 47, "magnetic_order": "none"}, "notes_on_the_results": {"notes": ["The plasma frequency is 2.07 eV in the ab plane and 3.37 along c, with a root mean square of 2.58. On their own k-mesh, these sums have 0.52 states per eV and atom at the Fermi level.", "The resistivity times λ is 41.6 × 10⁻¹⁶ Ω m² in the ab plane and 19.3 along c, with a harmonic mean of 30.0."]}, "run_times": {"this_property": ["r²SCAN single point with band energies (10 atoms, 160 k-points, bands at 40 k-points): 21 s on 4 vCPUs (AMD EPYC).", "r²SCAN single point with band energies, 8 runs (10 atoms, 160 k-points): from 11 s (bands at 90 k-points) to 37 s (bands at 1,260 k-points) on 16 vCPUs (AMD EPYC), summing to 2.5 min.", "BoltzTraP2, band interpolation and Boltzmann transport, 5 runs (10 atoms): from 4 s (7 bands, 40 irreducible k-points) to 21 s (8 bands, 1,260 irreducible k-points) on 4 vCPUs (AMD EPYC), summing to 44 s.", "Together these used 44 vCPU-minutes."]}}